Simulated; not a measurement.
{"formula": "Pd", "space_group": "Fm-3m", "property": "dilute substitutional solute", "of": {"solute": "Pt"}, "method": {"name": "r²SCAN supercell, relaxed in a fixed cell and corrected for its strain", "program": "dft", "known_error": "In pure non-magnetic metals, plain r²SCAN missed 22 measured heats of solution by 0.13 eV on average and up to 0.5, 32 changes of volume by 0.6 Å³ and up to 3.8, with transition metals' the worst, and 18 bindings with a vacancy by 0.07 eV and up to 0.2, and all three heats at saturation were 0.3 to 0.7 eV too high; no magnet was checked in this functional."}, "notes": ["Those differ slightly, which adds to the error of any difference between the runs, and can by itself fail a check.", "One atom of Pt took the place of one of Pd in a ferromagnetic supercell of 48 atoms that repeats every 9.6 Å, and the atoms were relaxed in the fixed cell.", "No site between the atoms was calculated. Each relaxation kept its starting symmetry, so a lower form with less would have been missed. Zero-point motion and the entropy of vibrations are left out."], "caution": "Some of these results are doubtful; see the notes after them.", "structure": {"cell": {"a": 3.912}, "sites": [["Pd", "4a", 0, 0, 0]], "relaxed_in": "r²SCAN", "starting_structure": "a measured one from the Crystallography Open Database"}, "values": {"replaces": "Pd", "heat_of_solution_from_its_element_eV": -0.1, "heat_of_solution_at_saturation_eV": 0.02, "change_of_volume_Å3_per_solute_atom": 0.2, "solute_moment_μB": 0.5}, "ground_state": {"method": "r²SCAN", "program": "dft", "energy_above_hull_meV_per_atom": 0, "magnetic_order": "ferromagnetic"}, "notes_on_the_results": {"notes": ["Its heat of solution is −0.10 eV, counted from fcc Pt (space group Fm-3m), so dissolving it gives off heat. At saturation the heat is 0.02 eV, with a chemical potential, counted from the element at 0 K, of −0.12 eV for Pt, in equilibrium with solid Pd₇Pt from Alexandria. With little or no cost even then, it may dissolve far beyond the dilute limit, or form a compound that isn't listed.", "Relaxing moves the nearest atoms: 12 Pd by under 0.01 Å on average. By the cell's stress and the host's bulk modulus, each atom of Pt would hardly change the crystal's volume, by 0.2 Å³. The Pt has a moment of 0.54 μB, along the host's. It leaves the crystal's net moment as it is.", "The real host may have no moments, and any that they induce on the solute would then be false too.", "The remaining notes are on the crystal's structure and ground state.", "Learned potentials relaxed some other structures of this formula and put them higher, and DFT didn't calculate them, so one may still be lower.", "DFT often gives a metal weak moments that the real one lacks, so this one's may not be real."]}, "run_times": {"this_property": ["Choice of a supercell: 4 s on 16 vCPUs (AMD EPYC).", "r²SCAN single point, 3 runs (1 atom, 10,368 k-points, spin-polarised): 42 to 52 s each on 4 vCPUs (AMD EPYC), summing to 2.3 min.", "r²SCAN single point, 2 runs (48 atoms, spin-polarised): 60 s (3×3×3 k-mesh) and 6.3 min (6×6×6 k-mesh) on 16 vCPUs (AMD EPYC).", "r²SCAN relaxation in a fixed cell, 2 runs (48 atoms, 3×3×3 k-mesh, spin-polarised): 77 s (4 steps) and 77 s (3 steps) on 16 vCPUs (AMD EPYC).", "r²SCAN single point (48 atoms, 3×3×3 k-mesh, spin-polarised): 2.5 min on 16 vCPUs (AMD EPYC).", "Together these used 3.5 vCPU-hours.", "Its runs, timed or not, include those on the perfect crystal, but not any shared ones behind its elements' energies and its competing phases."]}}